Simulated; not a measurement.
{"formula": "Tl2YAcSe4", "space_group": "P2/m", "property": "orbital make-up of the electronic states", "method": {"name": "r²SCAN+rVV10, with Löwdin's projections of the states", "program": "our DFT code", "known_error": "In our tests on 61 crystals, our DFT code and VASP agreed within 0.05 eV on a centre and 1 point on a share nine times in ten, but another choice of orbitals often changes a share by 10 to 60% of itself, and typically moves a centre by 0.1 eV, or by 0.3 for an early metal's d and 0.7 for a metal's p."}, "notes": ["Our DFT code projects the states on free atoms' orbitals, made orthogonal by Löwdin's method, and our own script averages over energy, so counts and shares are approximate.", "A shell's centre is the mean energy of the middle 80% of its filled states, over all its element's atoms, and its marks are the means around their 10% and 90% points. Its count includes its share of the bonds, so a formally empty shell has one too.", "Energies are from the valence-band top, and states are counted down to −12 eV, or −17 for Tl 6s, Tl 6p, Y 4d, Ac 6d and Se 4p. A shell may have gaps between its marks, so its centre is a mean and needn't be a level. Weight in a distant band can pull a mark far out, and the centre too.", "The shares of the highest filled and the lowest empty state are means over any states that are degenerate with them. Those within 0.3 eV can differ, since a flatter band nearby can outweigh that state.", "The rest of the states lies in shells that aren't named, such as most elements' outer s, or in no orbital, as between the atoms. Most metals' empty p shells aren't projected on, so their neighbours' counts and shares take in part of that weight.", "The d shells of Y and Ac are wide enough to take in part of the neighbours' states, so their weight in the filled states can be too high.", "The f shell of Ac is empty in the free atom, so its count is mixed in from other states, and its weight in the filled states depends much on the projection.", "These states are calculated without spin–orbit coupling, which would split Se 4p and Tl 6p.", "The remaining notes are on the crystal's structure and ground state.", "The gap in r²SCAN+rVV10 is typically 20 to 30% too narrow, by our tests."], "values": {"filled_shells": {"Tl 6s": {"electrons_per_atom": 1.9, "centre_eV": -4.71, "lower_mark_eV": -6.0, "upper_mark_eV": -1.2}, "Tl 6p": {"electrons_per_atom": 0.9, "centre_eV": null, "lower_mark_eV": null, "upper_mark_eV": -1.8}, "Y 4d": {"electrons_per_atom": 1.7, "centre_eV": null, "lower_mark_eV": null, "upper_mark_eV": -1.5}, "Ac 6d": {"electrons_per_atom": 1.8, "centre_eV": null, "lower_mark_eV": null, "upper_mark_eV": -1.5}, "Ac 5f": {"electrons_per_atom": 0.4, "centre_eV": -2.26, "lower_mark_eV": -4.9, "upper_mark_eV": -1.0}, "Se 4p": {"electrons_per_atom": 4.6, "centre_eV": -2.32, "lower_mark_eV": -4.0, "upper_mark_eV": -1.2}}, "shares_within_0.3_eV_of_the_valence_band_top_percent": {"Se 4p": 68, "Tl 6s": 21, "Ac 5f": 5, "Tl 6p": 1, "Ac 6d": 1, "Y 4d": 1, "the rest": 3}, "shares_within_0.3_eV_of_the_conduction_band_bottom_percent": {"Y 4d": 35, "Ac 6d": 25, "Tl 6p": 16, "Se 4p": 11, "Ac 5f": 2, "the rest": 11}, "shares_of_the_highest_filled_state_percent": {"Se 4p": 70, "Tl 6s": 22, "Ac 5f": 6, "the rest": 2}, "shares_of_the_lowest_empty_state_percent": {"Y 4d": 47, "Ac 6d": 34, "Se 4p": 10, "the rest": 9}}, "structure": {"cell": {"a": 7.536, "b": 4.337, "c": 8.039, "beta": 108.04}, "sites": [["Tl", "1a", 0, 0, 0], ["Tl", "1e", 0.5, 0.5, 0], ["Y", "1f", 0, 0.5, 0.5], ["Ac", "1g", 0.5, 0, 0.5], ["Se", "2m", 0.2198, 0, 0.7094], ["Se", "2n", 0.2421, 0.5, 0.2828]], "relaxed_in": "r²SCAN+rVV10", "starting_structure": "a calculated one from the Alexandria database"}, "ground_state": {"method": "r²SCAN+rVV10", "program": "our DFT code", "energy_above_hull_meV_per_atom": 37, "magnetic_order": "none"}, "notes_on_the_results": {"notes": ["Part of Tl 6p lies far down, among the s bands, which pull its lower mark down to −12.5 eV, and can pull its centre too, which comes out at −4.29 eV, so neither is given as a value.", "Part of Y 4d lies far down, among the s bands, which pull its lower mark down to −11.1 eV, and can pull its centre too, which comes out at −3.22 eV, so neither is given as a value.", "Part of Ac 6d lies far down, among the s bands, which pull its lower mark down to −12.5 eV, and can pull its centre too, which comes out at −4.01 eV, so neither is given as a value."]}, "run_times": {"this_property": ["Our DFT code, r²SCAN+rVV10 single point with density of states (8 atoms, 96 k-points, 832-point k-mesh for the density of states): 41 s on 16 vCPUs (Intel Xeon)."]}}